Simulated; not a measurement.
{"formula": "Na2ZnSn2S6", "space_group": "Fdd2", "property": "the gap in a hybrid made for molecules, with unscreened exchange at long range", "method": {"name": "a long-range corrected hybrid, starting from the crystal as relaxed in r²SCAN+rVV10", "program": "dft", "settings": {"hybrid": "CAM-B3LYP"}, "run_in": "CAM-B3LYP", "as_run": ["The DFT code calculated the crystal as relaxed in r²SCAN+rVV10, with no atom moved, in CAM-B3LYP, which has 19% exact exchange at short range and 65% at long range, with parameters fitted to molecules."], "in_general": "CAM-B3LYP (Yanai et al., 2004) and LC-ωPBE (Vydrov and Scuseria, 2006) lack a crystal's screening. Spin–orbit coupling and zero-point motion are left out. Allowing for those, in our tests CAM-B3LYP's gaps were 1 to 3 eV too wide in semiconductors and main-group oxides, and LC-ωPBE's 4 to 5, reaching 5 and 7 with partly filled d shells. CAM-B3LYP was within about 1 eV in alkali halides and alkaline-earth fluorides. The DFT code gives the levels and the moments. Our own scripts find the band edges, taking levels between the k-mesh's points from a like hybrid of shorter range."}, "notes": ["The DFT code calculated the crystal as relaxed in r²SCAN+rVV10, with no atom moved, in CAM-B3LYP, which has 19% exact exchange at short range and 65% at long range, with parameters fitted to molecules."], "values": {"band_gap_by_CAM-B3LYP_in_eV": 5.52}, "structure": {"cell": {"a": 13.008, "b": 23.448, "c": 7.241}, "sites": [["Na", "16b", 0.0785, 0.2005, 0], ["Zn", "8a", 0, 0, 0.2376], ["Sn", "16b", 0.1225, 0.1111, 0.5143], ["S", "16b", 0.0372, 0.4208, 0.5545], ["S", "16b", 0.0547, 0.3629, 0.0762], ["S", "16b", 0.1044, 0.2648, 0.6724]], "relaxed_in": "r²SCAN+rVV10", "starting_structure": "a measured one from the Crystallography Open Database"}, "notes_on_the_results": {"notes": ["Band gap (CAM-B3LYP): 5.52 eV, direct, at Γ. r²SCAN+rVV10's own gap is 2.18 eV, and direct."]}, "run_times": {"this_calculation": ["CAM-B3LYP single point (22 atoms, 24 k-points): 1.8 min on 32 vCPUs (Intel Xeon)."]}}